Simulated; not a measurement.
{"series": "The intrinsic stacking fault on (1 1 1) in fcc Cu(1−x)Ga(x)", "what_changes": "the composition", "about": "These values are gathered from the members' own records, and the series may have further members that aren't given here. A pair of members is compared in the methods that have both. The methods disagree on it if two put it in opposite orders, each by more than any stated margin, and it's otherwise too close to tell if one is within that margin. Signs are counted likewise. A percentage is null where the mean size is within the margin. Agreement between methods doesn't show that they're right.", "quantities": [{"quantity": "the fault's energy, in mJ/m²", "methods_and_checks": ["r²SCAN relaxed a member in the DFT code, with plane waves and PAW, and any other functional is a single point on that structure, scaled to its own volume but for HSE06 and TASK. The changes from the pure host missed their check against six measured alloys, of Cu, Ag, Ni and Ge. All fell, as measured, but five fell too far, and the median error was 91% (19 mJ/m²). In Cu that can take the energy below zero, where the measured ones stay positive. The one semiconductor was GeSi, whose measured change is within its own error. Real alloys needn't be random."], "members": [{"member": "x = 0", "r2SCAN": 48.1, "PBEsol": 46.1, "RPBE": 36.2}, {"member": "x = 0.083", "note": "Its 3 quasirandom cells span 1.9 mJ/m².", "r2SCAN": 5.4, "PBEsol": 1.5, "RPBE": 6.1}, {"member": "x = 0.167", "note": "Its 3 quasirandom cells span 10.3 mJ/m².", "r2SCAN": -14.2, "PBEsol": -18.6, "RPBE": -6.2}], "agreement": {"margin": 3.0, "all methods": {"on_each_member's_sign": {"agree": 2, "disagree": 0, "too_close_to_tell": 1}, "on_each_pair's_order": {"agree": 3, "disagree": 0}}, "PBEsol against r2SCAN": {"on_each_member's_sign": {"agree": 2, "disagree": 0, "too_close_to_tell": 1}, "on_each_pair's_order": {"agree": 3, "disagree": 0}, "mean_difference": -3.43, "mean_absolute_difference_as_percent_of_the_mean_size": 15.2, "mean_absolute_difference_in_changes_between_members_as_percent_of_their_mean_size": 3.9}, "RPBE against r2SCAN": {"on_each_member's_sign": {"agree": 3, "disagree": 0}, "on_each_pair's_order": {"agree": 3, "disagree": 0}, "mean_difference": -1.07, "mean_absolute_difference_as_percent_of_the_mean_size": 30.4, "mean_absolute_difference_in_changes_between_members_as_percent_of_their_mean_size": 31.9}}}]}